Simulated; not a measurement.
{"formula": "ZrNb3Mn8", "space_group": "Cm", "property": "magnetic moments under pressure", "method": {"name": "r²SCAN, from cells of slightly less and more volume with the shape and atoms relaxed, at 0 K", "program": "dft", "known_error": "In our tests of r²SCAN on three strongly magnetic metals, the net moment's fall with pressure was within 12% of the measured one in two of them, but three times too small in YFe₂, and in 29 crystals whose d ln m/d ln V was 1 or more, another meta-GGA found no magnetic order in half, and typically differed by a factor of two in the rest."}, "notes": ["r²SCAN can give V, Cr or Mn moments that are too large, or that the real metal lacks, and may then make it far too soft. In one test, on ten metals in which a third or more of the atoms were of those elements and had at least 1 μB, three bulk moduli were 24 to 43% below the measured ones, and the rest within 18%.", "The remaining notes are on the crystal's structure and ground state.", "r²SCAN can give a metal moments that are too large, or that the real one lacks, and can choose the wrong order.", "r²SCAN's large moments on Mn made several metals' volumes over 5% too large in our tests."], "structure": {"cell": {"a": 8.76, "b": 5.132, "c": 8.561, "beta": 109.02}, "sites": [["Zr", "2a", 0, 0, 0], ["Nb", "2a", 0.1295, 0, 0.38], ["Nb", "2a", 0.5047, 0, 0.4866], ["Nb", "2a", 0.6368, 0, 0.8519], ["Mn", "2a", 0.0714, 0, 0.684], ["Mn", "2a", 0.3196, 0, 0.9311], ["Mn", "2a", 0.5652, 0, 0.1805], ["Mn", "2a", 0.8181, 0, 0.4321], ["Mn", "4b", 0.3097, 0.2494, 0.1845], ["Mn", "4b", 0.324, 0.2486, 0.678]], "relaxed_in": "r²SCAN", "starting_structure": "a calculated one from the Alexandria database"}, "values": {"log_moment_slope_with_log_volume": 1.6, "hydrostatic_bulk_modulus_GPa": 98.3}, "ground_state": {"method": "r²SCAN", "program": "dft", "energy_above_hull_meV_per_atom": 28, "magnetic_order": "antiferromagnetic"}, "notes_on_the_results": {"notes": ["With 2% less and more volume (steps of 0.02 in ln V), and the shape and atoms relaxed, in the same magnetic order, the pressure changes by +2.00 and −1.94 GPa, which is a bulk modulus of 98.3 GPa. Each 1% of volume changes a by 0.33%, b by 0.34% and c by 0.34%, and the angles too.", "The integral of the spin density's size, which is 2.32 μB per atom, changes by −3.35% when squeezed and by +3.04% when stretched, so d ln m/d ln V is 1.60.", "The remaining notes are on the crystal's structure and ground state.", "The crystal's relaxation began in space group R3m with 12 atoms in the primitive cell, and didn't keep that symmetry."]}, "run_times": {"this_property": ["r²SCAN relaxation in a fixed cell, 7 runs (24 atoms, 250 k-points, spin-polarised): from 1.8 min (3 steps) to 9.2 min (7 steps) on 16 vCPUs, summing to 23 min."]}}